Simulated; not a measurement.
{"formula": "Y2ZrNbN4", "space_group": "P2/m", "property": "optical response and colour of a metal", "method": {"name": "r²SCAN", "program": "dft", "known_error": "In our tests on 21 metals, its reflectance near 633 nm missed the measured one by 4 percentage points in the median, but by 19 to 28 in copper, TiN and AuAl₂, and in an earlier test by 38 in VN."}, "notes": ["The spectrum is that of independent particles, without local fields or spin–orbit coupling. The free electrons' damping isn't calculated, but taken as 0.1 eV. The transitions between bands are smeared by 0.1 eV, and their lifetimes, which would smooth peaks and dips, are left out.", "A reflectance is a flat surface's at normal incidence, and the colour is that of its mirror reflection in daylight. They and ε are means over polarisations. The film is free-standing and has that mean ε, and the sunlight is AM1.5G. The sphere is far smaller than the wavelength, and a value for a range is a mean over photon energy.", "The lowest plasmon is taken as the first energy at which ε₁ rises through zero with an ε₂ under 2, or under 5 if that zero is sharp. The strongest peak of energy loss can lie far higher."], "structure": {"cell": {"a": 5.688, "b": 3.283, "c": 5.761, "beta": 109.22}, "sites": [["Y", "1a", 0, 0, 0], ["Y", "1e", 0.5, 0.5, 0], ["Zr", "1f", 0, 0.5, 0.5], ["Nb", "1g", 0.5, 0, 0.5], ["N", "2m", 0.2452, 0, 0.7297], ["N", "2n", 0.2594, 0.5, 0.2712]], "relaxed_in": "r²SCAN", "starting_structure": "a calculated one from the Alexandria database"}, "values": {"unscreened_plasma_energy_of_free_electrons_eV": 5.22, "least_unscreened_plasma_energy_over_polarisations_eV": 4.73, "polarisation_of_plasmon_and_onset": "in the direction in which the crystal conducts best", "lowest_plasmon_eV": 2.52, "interband_onset_eV": null, "width_of_clear_window_above_plasmon_eV": 0.0, "reflectance_percent": {"450 nm": 21, "550 nm": 58, "633 nm": 69, "650 nm": 71}, "permittivity_at_633_nm": {"ε1": -7.2, "ε2": 5.4}, "interband_ε2": {"0.5 eV": 41, "0.75 eV": 22, "1 eV": 20, "1.25 eV": 21, "1.5 eV": 11, "2 eV": 4.7, "3 eV": 3.0, "5 eV": 4.0}, "plasmonic_quality_−ε1/ε2_at_633_nm": 1.3, "colour_CIELAB": {"L*": 80, "a*": 1, "b*": 43, "C*": 43}, "sunlight_absorbed_by_an_opaque_piece_percent": 36, "daylight_through_a_10_nm_film_percent": 64, "width_of_hyperbolic_range_eV": 0.0, "absorption_of_a_small_sphere_in_water_um2_per_um3": {"400 to 700 nm": 42, "700 to 1350 nm": 5.0}, "mean_interband_ε2_from_800_to_2500_nm": 22}, "ground_state": {"method": "r²SCAN", "program": "dft", "energy_above_hull_meV_per_atom": 59, "magnetic_order": "none"}, "notes_on_the_results": {"notes": ["The free electrons' plasma energy is 5.22 eV (5.5 along b, 5.4 at 20° from a and 4.7 at 40° from c). The plasmon is given for light polarised in the direction in which the crystal conducts best. With the transitions between bands, the lowest plasmon lies at 2.52 eV, where that polarisation's ε₁ rises through zero and ε₂, with the free electrons' part, is 2.2. With such a loss a zero counts only if its width is under a fifth of its energy, and this one's width is 0.48 eV.", "Up to 8 eV, the mean ε₂ of the transitions between bands has a local peak of 3.8 at 3.9 eV. For light polarised in the direction in which the crystal conducts best, the ε₂ of the transitions between bands is already over 1 at 0.3 eV, the lowest energy that is looked at, so no onset is given. It is over 1 at the plasmon, so no clear window, in which it would stay under 1, opens there.", "At 633 nm, depending on the polarisation, the reflectance runs from 67 to 73%, a contrast of 6 points.", "Between 0.5 and 5 eV, a small sphere of it in water absorbs with its most prominent peak at 2.29 eV, where its cross-section for each volume is 73 μm² per μm³ and ε is −2.4 + 2.2i for the polarisation that absorbs most. The sphere's plasmon needs ε₁ near −3.5 and a small ε₂.", "From 0.84 eV to 1.15 eV, ε₁ is negative for one polarisation and positive for another, and that is the widest of several such stretches. But to count as hyperbolic it has to be larger in size than ε₂ in both, and no such range is 0.05 eV wide. Within that stretch it comes nearest at 1.04 eV, where ε is −35 + 15i along b and 6.3 + 31i perpendicular to the ab plane."]}, "run_times": {"this_property": ["r²SCAN single point with independent-particle optics (8 atoms, 616 k-points, 308-point k-mesh for the optics, 88 bands, k·p interpolation between the k-points): 2.2 min on 4 vCPUs (Intel Xeon)."]}}